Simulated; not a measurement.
{"formula": "Nb2Se3", "space_group": "P3m1", "property": "magnetic ground state among collinear orders", "method": {"name": "r²SCAN+rVV10", "program": "dft", "known_error": "On metals with no moment on V to Ni or in an f shell in our tests, it told rightly whether a magnet has a net moment or is an antiferromagnet in 4 of 7, gave moments to 7 of 18 that have no magnetic order, and made weak magnets' moments several times too large. Its competing phases and elements may have used any of our builds. Put on one zero, their energies agreed within 0.13 meV per atom in nine of ten, but about one magnetic run in fifty ended in another state."}, "notes": ["The moments are spins alone, and a site's is that within a sphere whose radius is about 0.4 of its atom's shortest bond.", "A label such as Nb2 counts that element's sites, in the structure's order.", "The polarisation is averaged over about 0.1 eV."], "caution": "Some of these results are doubtful; see the notes after them.", "structure": {"cell": {"a": 3.438, "c": 9.92}, "sites": [["Nb", "1a", 0, 0, 0], ["Nb", "1a", 0, 0, 0.3509], ["Se", "1b", "1/3", "2/3", 0.1703], ["Se", "1b", "1/3", "2/3", 0.8311], ["Se", "1c", "2/3", "1/3", 0.5179]], "relaxed_in": "r²SCAN+rVV10", "starting_structure": "a calculated one from the Alexandria database"}, "values": {"magnetic_order": "ferromagnetic", "kind_of_order_is_decided_in_this_method": false, "net_moment_μB_per_formula_unit": 0.16, "magnetisation_T": 0.018, "site_moments_μB": {"Nb2": 0.11}, "spin_polarisation_at_fermi_level_percent": 28, "list_of_orders": [{"order": "parallel spins", "energy_meV_per_magnetic_atom": 0}, {"order": "no moments", "energy_meV_per_magnetic_atom": 1.9}]}, "ground_state": {"method": "r²SCAN+rVV10", "program": "dft", "energy_above_hull_meV_per_atom": 94}, "notes_on_the_results": {"notes": ["By their coarse meshes of k-points, the list's energies can be several meV off.", "Another structure of this formula, a measured one (COD 2107255) in space group P2_1/m, lies 65 meV per atom below the crystal.", "The magnetic order is undecided, since the lowest states are too close to rank with confidence. The values are for one of them. DFT often gives a metal weak moments that the real one lacks, so this one's may not be real.", "No state is clearly lower than this one, of those found from nine collinear starts. The list's distances and energies, per magnetic atom, are from rougher runs with fewer k-points, on the structure relaxed from parallel spins. With the two compared states relaxed and with the full k-points, the best other state lies 1.8 meV per magnetic atom higher. One rougher run, whose opposed spins are slight within the atomic spheres, ended level with parallel spins, and isn't counted among the other states. The atoms that count as magnetic here are half of the Nb."]}}